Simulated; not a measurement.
{"formula": "Ca5Cu6O12", "space_group": "P2/c", "property": "surface energy and band edges", "of": {"face": "(0 0 1)", "terminations": ["Cu, with O at 0.37 Å and Ca at 0.78 Å beneath it as cut", "O, with Ca at 0.41 Å beneath it as cut"]}, "method": {"name": "r²SCAN on a slab", "program": "dft", "known_error": "Magnets with a gap are untested, and on ten faces of other crystals ionisation energies were on average 0.8 eV too low in r²SCAN and 0.4 eV off in HSE06, and up to 1.7 and 1.1 too low."}, "notes": ["Those differ slightly, which adds to the error of any difference between the runs, and can by itself fail a check.", "The slab was started in the crystal's magnetic order, and no other was tried at the face.", "The moments are sizes, for each element's outermost atoms, however deep those lie. Each is within a sphere whose radius is about 0.4 of its atom's shortest bond, so a change in that bond at the face changes the value by that alone.", "The cut breaks 11.6 Ca–O (2.35 to 2.38 Å) and 11.6 Cu–O (1.94 to 1.99 Å) bonds per nm², for the two new faces together.", "The slab's two sides differ, so its energy and stress are their means, and any pair of numbers is in the order of the terminations.", "The slab's atoms weren't shaken in DFT, so any distortion that orders the orbitals at the face may have been missed. In our tests with a U on six faces whose ions have a choice of orbitals, shaking lowered two surface energies, by 12 and 23%.", "The slab is bare and stoichiometric. A learned potential (PET-OMat) chose its cut and starting positions, from which r²SCAN relaxed it, with its middle held. A reconstruction may have been missed.", "The remaining notes are on the crystal's structure and ground state.", "r²SCAN can choose the wrong magnetic order, or give one to a crystal that really has none."], "caution": "Some of these results are doubtful; see the notes after them.", "structure": {"cell": {"a": 5.434, "b": 6.354, "c": 16.799, "beta": 104.76}, "sites": [["Ca", "2e", 0, 0.26, 0.25], ["Ca", "4g", 0.005, 0.2505, 0.452], ["Ca", "4g", 0.0126, 0.2443, 0.8545], ["Cu", "2b", 0.5, 0.5, 0], ["Cu", "2f", 0.5, 0.018, 0.25], ["Cu", "4g", 0.4929, 0.0126, 0.082], ["Cu", "4g", 0.494, 0.4828, 0.6655], ["O", "4g", 0.2485, 0.4407, 0.5649], ["O", "4g", 0.2513, 0.0613, 0.9771], ["O", "4g", 0.2524, 0.0496, 0.1527], ["O", "4g", 0.2637, 0.4568, 0.3929], ["O", "4g", 0.264, 0.4693, 0.7323], ["O", "4g", 0.2704, 0.0038, 0.8117]], "relaxed_in": "r²SCAN", "starting_structure": "a calculated one from the Materials Project", "slab": {"atoms": 184, "thickness_A": 32.5, "surface_cell": {"a": 6.35, "b": 10.87, "gamma": 90.0}}}, "values": {"mean_surface_energy_J_per_m2": 1.38, "ionisation_energy_eV": [3.99, 4.66], "electron_affinity_eV": [3.84, 4.51], "mean_tensile_surface_stress_averaged_over_directions_N_per_m": 0.2, "outer_atoms_move_out_from_slab_middle_A": [{"Cu": -0.42}, {"O": -0.14}], "moment_within_spheres_of_topmost_atoms_μB": [{"Cu": 0.15}, {"Cu": 0.5}], "their_moment_within_spheres_in_the_crystal_μB": [{"Cu": 0.62}, {"Cu": 0.61}]}, "ground_state": {"method": "r²SCAN", "program": "dft", "energy_above_hull_meV_per_atom": 14, "magnetic_order": "antiferromagnetic"}, "notes_on_the_results": {"notes": ["Relaxing forms new Cu–O bonds of 1.90 Å in place of severed ones.", "It moves Cu atoms by up to 1.4 Å, so the values are of a face that has rearranged, and may no longer end as it was cut.", "A calculation of the band edges in HSE06 failed.", "The surface stress isn't converged with thickness: a thinner slab gives 0.5 N/m.", "Another cut of this face gives 1.34 J/m².", "The remaining notes are on the crystal's structure and ground state.", "Without a U, the gap in r²SCAN of a compound with moments on an open d shell can be several times too narrow."]}, "run_times": {"this_property": ["The learned potential PET-OMat, first guess at the structure, which DFT may not use (92 atoms): 10 s on 4 vCPUs (Intel Xeon).", "The learned potential PET-OMat, screening and relaxations of candidate slabs, 5 runs: from 10 s (at most 96 atoms) to 9.2 min (at most 194 atoms, 6 faces) on 16 vCPUs, summing to 20 min.", "r²SCAN relaxation in a fixed cell, 4 runs (spin-polarised, cell with vacuum): from 6.3 min (92 atoms, 12 k-points, 6 steps) to 14 min (184 atoms, 4 k-points, 7 steps) on 16 vCPUs (AMD EPYC), summing to 42 min.", "r²SCAN relaxation in a fixed cell, 5 runs (spin-polarised, cell with vacuum): from 11 min (276 atoms, 6 k-points, 6 steps) to 80 min (276 atoms, 9 k-points, 8 steps) on 32 vCPUs, summing to 2.1 h.", "r²SCAN single point, 4 runs (spin-polarised, cell with vacuum): from 13 min (184 atoms, 15 k-points) to 65 min (184 atoms, 45 k-points) on 32 vCPUs, summing to 2.1 h.", "r²SCAN single point, 12 runs (spin-polarised): from 76 s (92 atoms, 6 k-points, cell with vacuum) to 18 min (184 atoms, 15 k-points, cell with vacuum) on 16 vCPUs (AMD EPYC), summing to 1.7 h.", "r²SCAN single point, out of memory, 2 runs (276 atoms, 20 k-points, spin-polarised, cell with vacuum): 23 to 39 s each on 16 vCPUs (AMD EPYC).", "r²SCAN single point with band energies, 5 runs (spin-polarised): from 38 s (92 atoms, 4 k-points, bands at 1 k-point) to 63 min (184 atoms, 15 k-points, bands at 17 k-points, cell with vacuum) on 16 vCPUs, summing to 2.1 h.", "HSE06 single point with band energies, 2 runs (92 atoms, 4 k-points, spin-polarised): 4.2 min (bands at 1 k-point) and 9.1 min (bands at 5 k-points) on 32 vCPUs (Intel Xeon).", "PBEsol+U single point, 2 runs (92 atoms, 4 k-points, spin-polarised): 20 to 27 s each on 16 vCPUs (AMD EPYC).", "PBEsol+U search for the lowest filling of the orbitals (92 atoms, 4 k-points, spin-polarised, light settings): 6.8 min on 16 vCPUs (AMD EPYC).", "HSE06 single point with band energies (92 atoms, 4 k-points, bands at 1 k-point, spin-polarised): 30 min on 32 vCPUs (Intel Xeon).", "HSE06 single point, unfinished, 2 runs (92 atoms, 6 k-points, spin-polarised, cell with vacuum): 20 h each on 32 vCPUs (AMD EPYC).", "r²SCAN single point (92 atoms, 15 k-points, spin-polarised, cell with vacuum): 20 min on 16 vCPUs (AMD EPYC).", "HSE06 single point, with its SCF unconverged (92 atoms, 6 k-points, spin-polarised, cell with vacuum): 27 min on 32 vCPUs (AMD EPYC).", "Together these used 1539 vCPU-hours.", "These runs were for 5 cuts of its faces together."]}}